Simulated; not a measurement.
{"formula": "Cd3ZnO4", "space_group": "P-43m", "property": "dielectric response", "method": {"name": "r²SCAN perturbation theory, at 0 K", "program": "dft", "known_error": "In our tests against measurements, in r²SCAN, electronic permittivities were typically 5% off (81 crystals)."}, "notes": ["The remaining notes are on the crystal's structure and ground state.", "The gap of an oxide of Zn, Cd, In or tetravalent Sn in r²SCAN is often half the real one."], "caution": "Some of these results are doubtful; see the notes after them.", "structure": {"cell": {"a": 4.935}, "sites": [["Cd", "3c", 0, 0.5, 0.5], ["Zn", "1a", 0, 0, 0], ["O", "4e", 0.2317, 0.2317, 0.2317]], "relaxed_in": "r²SCAN", "starting_structure": "a calculated one from the Alexandria database"}, "values": {"static_permittivity": null, "electronic_permittivity": null, "ionic_permittivity": null, "refractive_index": null, "principal_refractive_indices": null, "birefringence": null, "reflectance_below_the_gap": null, "electronic_polarisability_Å3_per_formula_unit": null, "static_permittivity_tensor": null, "electronic_permittivity_tensor": null, "born_charges_e": null, "infrared_active_frequencies_cm-1": null, "permittivity_that_each_adds": null, "other_optical_frequencies_cm-1": null, "highest_polar_longitudinal_frequency_cm-1": null}, "ground_state": {"method": "r²SCAN", "program": "dft", "energy_above_hull_meV_per_atom": 85, "magnetic_order": "none"}, "notes_on_the_results": {"notes": ["The k-mesh may be coarse for the vibrations. It wasn't refined further, since a small error in their forces would change the static permittivity by under 4%.", "The numbers that follow are only as calculated, and are too unsure to count as results. In r²SCAN the least direct gap is only 0.20 eV, under our limit of 0.3 eV, below which the response to a field may not be converged.", "Electronic permittivity ε∞, with the ions held: 7.98. Well below the gap and above the vibrations, the mean gives a refractive index of 2.824. The least direct gap is only 0.20 eV in r²SCAN, whose gaps are usually too narrow, so the electronic permittivity and the figures that grow with it may be too large. In our tests r²SCAN's ε∞ was 7% above measurement in GaAs, but 29% in Cu₂O, whose band edge has d states.", "Born charges in e, as means over directions: Cd +2.36, Zn +2.26, O −2.33.", "Static permittivity, with the ions free and the cell held: 13.4. Of the 5.43 that the ions add to the mean permittivity, 5.13 comes from the vibration at 348 cm⁻¹ (kinetic energy 86% O). The lowest vibration that adds 0.1 or more is at 94 cm⁻¹ (63% Cd and 30% Zn), and adds 0.13. The polar vibrations' mean frequency, weighted by what each adds and taken over inverse squares, is 305 cm⁻¹.", "Optical vibrations at Γ, without the longitudinal shift, in cm⁻¹: 75 (×3), 94* (×3), 207* (×3), 348* (×3), 411 (×3), 432* (×3), 475 (×2), 507. Those marked * are infrared-active. The lowest optical vibration's kinetic energy is 91% Cd, and the highest one's 100% O. With the field that a long polar wave brings, the polar vibrations reach 460 cm⁻¹ at most, so the highest frequency is still the 507 of one that isn't polar.", "The remaining notes are on the crystal's structure and ground state.", "Another structure of this formula, one from Alexandria in space group Pmn2_1, lies 22 meV per atom below the crystal."]}, "run_times": {"this_property": ["r²SCAN DFPT Γ-point phonons, permittivity and Born charges with their ground state (8 atoms, 500 k-points, 18×18×18 k-mesh for the density and further k-points of its own for the field's response): 44 s on 16 vCPUs (AMD EPYC)."]}}